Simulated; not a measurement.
{"formula": "FeAl3Si2", "space_group": "Pbcn", "property": "vacancy", "of": {"defect": "Si vacancy", "ends_as": "Al on Si's site beside a vacancy of Al", "charge": 0}, "method": {"name": "r²SCAN supercell, relaxed in a fixed cell", "program": "dft", "known_error": "In 25 pure metals the vacancy's energy was 0.3 eV from the measured one on average and up to 1.1 eV off; no alloy or metallic compound was checked, and of magnetic compounds only two oxides, whose O vacancies were 0.3 and 0.9 eV too high."}, "notes": ["It is in a supercell of 96 atoms that repeats every 12.0 Å.", "The remaining notes are on the crystal's structure and ground state.", "r²SCAN puts the magnetic metals Cr, Fe and Co too low in energy beside many of their compounds, so one that has been made can seem unstable, most of all where that element is among its competing phases."], "caution": "Some of these results are doubtful; see the notes after them.", "structure": {"cell": {"a": 6.022, "b": 6.025, "c": 9.408}, "sites": [["Fe", "4c", 0, 0.0118, 0.25], ["Al", "4a", 0, 0, 0], ["Al", "8d", 0.1397, 0.3675, 0.1366], ["Si", "8d", 0.1636, 0.3275, 0.8451]], "relaxed_in": "r²SCAN", "starting_structure": "a calculated one from the Materials Project"}, "values": {"formation_energy_with_its_atom_put_in_its_element_eV": 1.08, "the_same_with_no_atom_moved_eV": 2.34, "element_as": "Si (space group Fd-3m)", "change_of_net_moment_muB": 0.0}, "ground_state": {"method": "r²SCAN", "program": "dft", "energy_above_hull_meV_per_atom": 16, "magnetic_order": "none"}, "notes_on_the_results": {"notes": ["Relaxing moves the nearest atoms: 2 Fe by 0.16 Å outwards on average; 6 Al by between 1.95 Å inwards and 0.01 Å outwards; 1 Si by 0.06 Å inwards. One Al atom moves into the empty site and leaves its own, so the defect is an antisite beside a vacancy of Al. The distances that shorten by 0.4 Å or more, to under 3.6 Å, are 1 Al–Al from 3.29 to 2.68 Å, 1 Al–Si from 3.37 to 2.60 Å, 2 Al–Al from 4.14 to 2.82 Å, 1 Al–Al from 4.76 to 3.09 Å, 1 Al–Al from 5.09 to 3.27 Å and 1 Al–Si from 4.63 to 3.46 Å.", "A learned potential (PET-OMat) gave DFT its first guess, and found no other low minimum by pushing the atoms around this vacancy. From the undistorted crystal, DFT reached the same energy.", "The crystal lies above a mixture that has elemental Si, so Si's chemical potential in it may be above the element's, which would raise the energy by as much."]}, "run_times": {"this_property": ["The learned potential PET-OMat, relaxations of a supercell with a vacancy (95 atoms, 1 defect position): 83 s on 16 vCPUs (AMD EPYC).", "r²SCAN relaxation in a fixed cell, 3 runs (16 k-points): from 75 s (95 atoms, 5 steps) to 3.4 min (95 atoms, 15 steps) on 16 vCPUs (AMD EPYC), summing to 6.0 min.", "r²SCAN single point, 7 runs: from 16 s (24 atoms, 500 k-points) to 5.6 min (95 atoms, 5×5×5 k-mesh) on 16 vCPUs, summing to 15 min.", "r²SCAN single point (24 atoms, 64 k-points): 14 s on 4 vCPUs (AMD EPYC).", "Together these used 6.1 vCPU-hours.", "Its runs, timed or not, include those on the perfect crystal, but not any shared ones behind its element's energy."]}}